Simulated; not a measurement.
{"formula": "KNaNdTaO5", "space_group": "P4/nmm", "property": "point defect", "of": {"defect": "F on O's site", "site": ["O", "8j", 0.0201, 0.0201, 0.6726]}, "method": {"name": "r²SCAN supercell at one k-point, searched from several starting structures in PBEsol, corrected for its size, and set against HSE06's band edges", "program": "VASP 6.6.1, with our DFT code for the band edges and the permittivity, and pydefect 0.10.1 for the correction"}, "notes": ["Only the nearest neighbours are listed, so longer bonds may be left out. In such a compound of Ta, HSE06's gap may be too wide as well as too narrow, and the levels' depths err with it. The edges' error also passes into the formation energies of charged states, and of those with a shallow or localised carrier.", "The remaining notes are on the crystal's structure and ground state.", "Nd is calculated as trivalent, with its 4f electrons held in the core, so their moment and levels are left out. Its PAW file is pslibrary's, regenerated with an added f projector that was set by agreement with VASP.", "The gap in r²SCAN is usually too narrow, but the 4f levels that are left out, above all Pr's and Tb's, can really lie inside a wide gap, and make the real one narrower still.", "The ground state's values with spin–orbit coupling are our DFT code's without it, plus the changes that VASP finds in r²SCAN, since our DFT code can't add it with our PAW files that hold 4f electrons in the core."], "values": {"host_band_gap_eV": 4.97, "stable_charges": [1, 0], "further_charges_may_be_stable": true, "transition_levels": [{"charges": "+1/0", "above_valence_band_eV": 4.38, "below_conduction_band_eV": 0.59, "kind": "electron localised at the defect"}], "formation_energy_with_fermi_level_at_valence_band_top_eV": {"+1": -3.17, "0": 1.22, "-1": 6.21}, "formation_energy_with_fermi_level_in_mid_gap_eV": -0.68, "growth_for_these_energies": {"favours_the_defect": "most", "chemical_potentials_from_elements_at_0_K_eV": {"F": -5.42, "O": -4.73}, "in_equilibrium_with": ["elemental Ta", "solid KF from the Materials Project", "solid NaF from the Materials Project", "solid NdOF from the Materials Project", "solid KTaO₃ from the Materials Project"]}, "unpaired_electrons": {"+1": 0, "0": 1}, "capture_of_a_carrier": {"charge_before": 0, "captures": "hole", "zero_phonon_line_eV": 4.38, "relaxation_energy_eV": 1.36, "mean_phonon_energy_meV": 71, "huang_rhys_factor": 19.3, "classical_barrier_to_nonradiative_capture_eV": 1.68, "emission_peak_if_radiative_eV": 3.02, "emission_width_at_300_K_eV": 0.78}}, "structure": {"origin_choice": 2, "cell": {"a": 5.742, "c": 8.246}, "sites": [["K", "2a", 0.75, 0.25, 0], ["Na", "2c", 0.25, 0.25, 0.2409], ["Nd", "2b", 0.75, 0.25, 0.5], ["Ta", "2c", 0.25, 0.25, 0.7431], ["O", "2c", 0.25, 0.25, 0.9664], ["O", "8j", 0.0201, 0.0201, 0.6726]], "relaxed_in": "r²SCAN", "starting_structure": "a calculated one from the Materials Project"}, "ground_state": {"method": "r²SCAN", "program": "our DFT code", "energy_above_hull_meV_per_atom": 0, "magnetic_order_without_4f_moments": "none"}, "notes_on_the_results": {"notes": ["Charges from +1 to −1 were calculated, in a supercell of 72 atoms whose images lie 11.5 Å apart. There, at one mean-value k-point, away from Γ, VASP relaxed 13 defect structures with PBEsol, and then, with r²SCAN, the best at each charge that the defect held. A relaxation stops, often at its first step in the second functional, once it is predicted to gain under 4 meV more in the first or 8 meV in the second, and that gain is counted. One that runs out of steps may have up to 50 meV left. The size correction (after Kumagai and Oba) uses a static permittivity of 11.9 to 12.9 by axis. Of two sites it is on the one that is lowest at a charge of +1, by 1.12 eV in PBEsol. Its other charges were started only there, and on another site its levels may differ.", "Aligned by the mean electrostatic potential, HSE06's valence-band top lies 0.72 eV below r²SCAN's, and its conduction-band bottom 0.30 eV above r²SCAN's, whose gap is 3.95 eV with the supercell's settings. These values leave out spin–orbit coupling, which hardly changes the ground state's gap. The 4f electrons of Nd are held in the core, so any band edge, level or trapping that they would bring is left out. Unless it is said below, a deep level stays put while those edges move, so its depth changes by that edge's shift.", "At the level (+1/0) the electron is localised on a single Ta (one with 1 F and 4 O neighbours). Its energy is taken from the orbital that it fills, in the distorted cell with that orbital empty, since r²SCAN would spread it out, and moves with the conduction-band bottom from r²SCAN to HSE06. It isn't known whether the defect can turn negative, since no starting structure put a second electron into the first one's distortion.", "At a charge of +1, it has 1 Ta at 2.16 Å, 1 Na at 2.19 Å, 2 O at 2.62 Å and 2 Nd at 2.79 Å, where O had 1 Ta at 1.96 Å, 1 Na at 2.31 Å, 2 Nd at 2.48 Å and 2 O at 2.64 Å, and lies 0.3 Å off the site. At a charge of 0 the defect has the localised electron. 76% of its orbital is on one Ta, with 7% on one O nearby. The Ta's 4 bonds to O, of 1.83 to 1.92 Å, lengthen by between 0.00 and 0.13 Å, and its bond to F, of 2.16 Å, hardly changes.", "At a charge of 0 the defect can capture a hole from the valence-band top, which frees 4.38 eV. The atoms then move, by 2.6 amu^½ Å in mass-weighted distance, and give 1.36 eV to phonons, so the emission peaks at 3.02 eV. Of that relaxation, 0.45 eV is the correction for the cell's size, mostly for the ions' polarisation beyond it. The motion and its forces are only those within the cell. By the forces that set off that motion, the phonons' mean energy is 71 meV, and so the Huang–Rhys factor is 19. That makes the band 0.73 eV wide at half its height in the cold, and 0.78 eV at 300 K. The two states' parabolas cross 1.7 eV up, which is the classical barrier to capture without light. Any error in HSE06's gap passes into these energies. Stiff modes rule the phonons' mean energy, so the Huang–Rhys factor is a lower bound. The hole is taken from its band's edge, though by this method it first traps itself in this crystal, by 0.81 eV, which would lower the zero-phonon line by as much. In our tests in GaN, this method's emission peaks were 0.15 to 0.9 eV too low.", "At a charge of −1 the extra electrons spread widely from each of the search's usual starting structures that settled in PBEsol, whose conduction band lies too low. So four distorted starting structures were relaxed again at a k-point where that band lies 0.46 eV higher. The lowest structure that kept those electrons localised was relaxed in r²SCAN at the usual k-point, and kept them there too.", "Whether the perfect crystal traps an electron as deeply isn't known.", "F₂ and O₂ are taken as no richer than at 1000 K and 1 bar, and all else is at 0 K. With the Fermi level less than 3.17 eV above the valence-band top its energy is below zero, so it would form until it had pushed the Fermi level back."], "on_the_method": {"known_error": "Twenty donors' levels were 0.15 eV from measured ones on average, but the seven deeper than 0.1 eV were 0.4 off and the worst 1.4; formation energies were 0.5 eV off for Schottky and Frenkel pairs, nearly all in halides, and a like calculation of neutral oxygen vacancies was 0.8 eV off."}}, "run_times": {"this_property": ["Our DFT code, r²SCAN single point (18 atoms, 36 k-points): 5 s on 4 vCPUs (AMD EPYC).", "Our DFT code, HSE06 single point (18 atoms, 32 k-points): 19 s on 16 vCPUs (AMD EPYC).", "Our DFT code, r²SCAN single point with band energies (18 atoms, 64 k-points, bands at 4 k-points): 15 s on 4 vCPUs (Intel Xeon).", "Our DFT code, r²SCAN DFPT Γ-point phonons, permittivity and Born charges with their ground state (18 atoms, 36 k-points): 2.6 min on 16 vCPUs (AMD EPYC).", "pydefect, finite-size charge corrections, 16 runs: 2 to 4 s each on 4 vCPUs (Intel Xeon), summing to 41 s.", "Its runs, timed or not, include those on the perfect crystal, and any on an element, but not those behind its hull of competing phases."]}}